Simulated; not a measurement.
{"formula": "Ca4BiSbI2", "space_group": "P2/m", "property": "refractive index and optical absorption", "method": {"name": "r²SCAN+rVV10 by independent particles, moved to HSE06's gap, without excitons, local fields, phonons or spin–orbit coupling", "program": "dft", "known_error": "In our tests on 54 crystals with direct gaps over 1.2 eV, it missed the refractive index measured below the gap by 3% on average, while Abbe numbers were about a quarter too high, and absorption near the edge was often only half the measured."}, "notes": ["If p, d or f levels of Bi, Sb and I form a band edge, spin–orbit coupling mixes them, which can brighten a weak or forbidden transition, though not one that parity forbids, and can shrink the spread between polarisations.", "The onsets share the error of HSE06's gap. In our tests on 56 compounds of Tl, Pb or Bi, HSE06 without spin–orbit coupling missed the measured gap by 0.5 eV on average, and was usually too wide.", "The remaining notes are on the crystal's structure and ground state.", "Without spin–orbit coupling, the gap in r²SCAN+rVV10 of a compound of Pb, Bi or Po can be far wider than the real one, as it is in PbTe and Bi₂Te₃.", "With spin–orbit coupling a gap in r²SCAN+rVV10 is usually too narrow, so it needn't be nearer the real one than the gap without."], "caution": "Some of these results are doubtful; see the notes after them.", "values": {"refractive_index_at_long_wavelengths": 2.56, "electronic_permittivity": 6.54, "refractive_index_at_589_nm": 3.12, "refractive_index_at_589_nm_by_polarisation": {"perpendicular to the bc plane": 2.87, "along b": 3.21, "along c": 3.26}, "birefringence_at_long_wavelengths": 0.057, "birefringence_at_589_nm": 0.384, "abbe_number": null, "onset_of_direct_absorption_at_1_per_μm_eV": 2.1, "onset_above_band_gap_eV": 0.49, "onset_of_direct_absorption_at_10_per_μm_eV": 2.41, "direct_absorption_at_589_nm_per_μm": 1.1, "efficiency_of_an_ideal_solar_cell_0.5_μm_thick_by_direct_absorption_percent": 16.6}, "structure": {"cell": {"a": 7.931, "b": 4.627, "c": 8.016, "beta": 109.69}, "sites": [["Ca", "2m", 0.209, 0, 0.7338], ["Ca", "2n", 0.2103, 0.5, 0.2394], ["Bi", "1a", 0, 0, 0], ["Sb", "1f", 0, 0.5, 0.5], ["I", "1e", 0.5, 0.5, 0], ["I", "1g", 0.5, 0, 0.5]], "relaxed_in": "r²SCAN+rVV10", "starting_structure": "a calculated one from the Alexandria database"}, "ground_state": {"method": "r²SCAN+rVV10", "program": "dft", "energy_above_hull_meV_per_atom": 23, "magnetic_order": "none"}, "notes_on_the_results": {"notes": ["Every transition is moved up by 0.32 eV, which makes the least direct gap 1.61 eV, as in HSE06. That is also its band gap.", "The transition across r²SCAN+rVV10's least direct gap, at Γ, is weak: its Kane energy 2|p|²/m is 0.06 eV, as a mean over polarisations. The first transition at that point whose mean Kane energy is 1 eV or more lies 0.51 eV higher.", "Direct absorption that is under 1 per μm, but can still matter in a thick piece, begins at the least direct gap of 1.61 eV.", "Some polarisation reaches 1 per μm at 2.08 eV, and at 2.25 eV all of them do, a spread of 0.17 eV. The first polarisation lies along b and the last perpendicular to the bc plane, 90° apart.", "Up to 9 eV, the mean ε₂, smoothed by 0.1 eV, has peaks of 8.9 at 3.8 eV and 5.5 at 6.8 eV.", "Light of 589 nm lies above the direct gap, so the index there is the real part of a complex one, which we haven't tested and which can change fast with the wavelength. The mean index rises by 0.3095 from 656 to 486 nm, for an Abbe number of 6.9, which doesn't count, since the crystal absorbs at or near those wavelengths.", "Sunlight (AM1.5G) offers 25.2 mA/cm² above the band gap of 1.61 eV, of which a film 500 nm thick on a mirror, with no reflection at its front, absorbs 14.0. With only the radiative loss of a perfect absorber with that gap, a film's efficiency would be 16.6%.", "Spin–orbit coupling, which is left out, narrows the least direct gap by 0.40 eV, and may move the onsets by as much. The absorption at 589 nm could then be much stronger. A solar cell's efficiency could be far from this one."]}, "run_times": {"this_property": ["HSE06 single point with band energies (8 atoms, 54 k-points, bands at 5 k-points): 22 s on 16 vCPUs (Intel Xeon).", "r²SCAN+rVV10 single point with independent-particle optics (8 atoms, 54 k-points, 120 bands, k·p interpolation between the k-points): 2.4 min on 4 vCPUs (Intel Xeon).", "r²SCAN+rVV10 single point with independent-particle optics (8 atoms, 54 k-points, 1 k-point for the optics, 34 empty bands): 49 s on 4 vCPUs (Intel Xeon).", "Together these used 19 vCPU-minutes."]}}